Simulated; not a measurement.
{"formula": "SrMoO3", "space_group": "P-1", "property": "altermagnetism and spin splitting", "method": {"name": "r²SCAN+U (U = 2.7 eV on Mo)", "program": "dft", "known_error": "Its classing of a given order agreed with a second analysis for all 137 antiferromagnets in our tests, so it is as sure as the calculated order and structure."}, "notes": ["The remaining notes are on the crystal's structure and ground state.", "The gap in r²SCAN+U may be too narrow, but a U on Mo or W can also open a gap in a crystal that is really a metal.", "r²SCAN+U can choose the wrong magnetic order, or give one to a crystal that really has none.", "With a U, an order of the d orbitals can distort a crystal far more than it really does."], "structure": {"cell": {"a": 5.613, "b": 5.619, "c": 5.651, "alpha": 119.44, "beta": 91.23, "gamma": 118.53}, "sites": [["Sr", "2i", 0.2481, 0.4991, 0.7471], ["Mo", "1a", 0, 0, 0], ["Mo", "1f", 0.5, 0, 0.5], ["O", "2i", 0.2064, 0.9775, 0.271], ["O", "2i", 0.2263, 0.4911, 0.2843], ["O", "2i", 0.3131, 0.0542, 0.8034]], "relaxed_in": "r²SCAN+U (U = 2.7 eV on Mo)", "starting_structure": "a calculated one from the Alexandria database"}, "values": {"is_altermagnet": false, "largest_spin_moment_within_a_sphere_μB": 1.03}, "ground_state": {"method": "r²SCAN+U", "program": "dft", "energy_above_hull_meV_per_atom": 0, "magnetic_order": "antiferromagnetic"}, "notes_on_the_results": {"notes": ["In the calculated order, spins are parallel out to 3.94 Å, and opposed in all of the Mo1–Mo2 pairs at 4.02 Å and in all at 4.05 Å. An element's sites are numbered as they come in the structure. The real crystal's pattern can be another.", "It isn't an altermagnet, since a translation takes one spin's atoms to the other's, which makes the two spins' bands the same at every k-point. None of the orders that were searched is one.", "The remaining notes are on the crystal's structure and ground state.", "The crystal's relaxation began in space group C2/m with 10 atoms in the primitive cell, and didn't keep that symmetry."]}}